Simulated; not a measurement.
{"fragment": "AlH(CH3)", "formula": "AlCH4", "covered_by": "acac*, 4 in the cell, or 2.4 a nm²", "abbreviations": {"acac": "acetylacetonate, C5H7O2"}, "face": "NiAl(110)", "about": "Part of a network of reactions for the thermal atomic layer deposition of NiAl on itself. The slab was cut from the crystal at rev-vdW-DF2's lattice (a = 2.881 Å), and is 6.2 Å thick, with its lowest 50% of atoms held and Al and Ni outermost. In rev-vdW-DF2 it had the lowest surface energy of 8 endings of 5 low-index faces that aren't polar, each in its smallest cell, at chemical potentials midway between those of the film's equilibria with its two neighbouring solids. In rev-vdW-DF2's tests of this slab with Cl, CO and an adatom, a finer k-mesh than the energies' moved an energy of adsorption by up to 0.02 eV (1.2%), a wider cell (where the site was the same) by 0.01 eV (1.1%), and more held layers by 0.04 eV (2.9%), where the percentages are of those energies' mean size.", "method": "Plane-wave PAW DFT in our DFT code. rev-vdW-DF2 made the structures and vibrations, from starts that learned potentials proposed, and r²SCAN+rVV10, optB88-vdW and RPBE are single points on those structures. optB88-vdW is close kin to rev-vdW-DF2, so their agreement shows little. RPBE has no dispersion, so it binds large fragments too weakly, to the slab and to each other. A star marks what is adsorbed. Energies are electronic, with no zero-point energy unless they say so. PET-MAD ran with D3 dispersion. The slab is Al56Ni56, with its lowest 56 atoms held, in a cell of 1.64 nm² by 25 Å, with a dipole correction. Its k-mesh is 2×2 shifted for structures and 3×3 for energies, which are extrapolated from a Gaussian smearing of 0.2 eV. Each energy had a search for lower electronic states. rev-vdW-DF2's also tested for a magnet, and the other methods have spin only where it found one. In a bond or a structure the slab's atoms are marked (s) and the layer's (l), and z is from the slab's highest atom under the layer alone. Atoms count as bonded within 1.22 times the sum of their covalent radii plus 0.1 Å, and hollows of different stacking aren't told apart. Wavenumbers are with the slab held still, so by the reduced mass the stretch of a bond to one of its atoms is too low, by up to about half where that atom is much the lighter. The layer is held still too, so the stretch of a heavy atom's bond to one of its light atoms can be several times too low. The layer's copies are spectators, and whatever the equation names is added to them. Every structure has that same count, which stay whole on the slab but are arranged anew, and its energy is taken against the layer alone, as its own search arranged it, which needn't be the lowest way. What is added can squeeze the spectators into the rest of a small cell, which can cost more than on a wide face at this coverage. Only a metal atom that is added, bare or in a complex, may bond to spectators, and not if one of its ligands is their like. Any other bond to one counts as another species, and so as another step. Whether such a layer would form, or last at a process's temperature, isn't tested here.", "the_layer_alone_in_rev-vdW-DF2": {"copies_by_their_bonds": {"O to 1 Al (×2)": 4}}, "known_errors": ["Against 9 binding energies of H, O and small molecules on Ru, Rh and Ir, derived from measurements, the mean absolute error was 0.33 eV (29% of the mean size) in rev-vdW-DF2, 0.49 (43%) in r²SCAN+rVV10, 0.33 (29%) in optB88-vdW and 0.29 (25%) in RPBE. In rev-vdW-DF2, all of them were too strong. RPBE's error is mostly that of NH₃ and two alkanes, which it binds too weakly or not at all. In rev-vdW-DF2, 7 differences between them of over 0.2 eV (0.61 on average) were 25% off, and 100% had the right sign. So rev-vdW-DF2 missed our pass mark (0.2 eV and 25%, with differences under 50% off and 85% right in sign). Trends between faces are barely tested. No measured case had a halogen, a precursor or a large ligand, or was on Mo or a compound.", "In all 26 whole reactions that were checked against tabulated enthalpies (of metal halides, carbonyls and RuO₄), all four methods put the way from the gaseous precursor to the film too far uphill, by a mean 1.6 to 1.9 eV a molecule (47% to 57% of the mean size). Their spread doesn't show this error, and how it's shared among the steps is unknown.", "That check is of clean faces. Among spectators only two values were checked, water's binding among O on Ru and CO's barrier to burning among O on Rh (with 0.44 of a layer, against the measured 0.5), and the mean absolute error was 0.18 eV (20% of the mean size) in rev-vdW-DF2, 0.33 (37%) in r²SCAN+rVV10, 0.18 (21%) in optB88-vdW and 0.27 (30%) in RPBE. These are too few for a pass.", "A lower arrangement may exist. A fragment that is no step's reactant has seldom had such a start.", "Of 161 random states and tops on covered faces, a search twice as long from another seed found one lower by over 0.1 eV for 29 (18%), by 1.12 eV at most, and only a higher one for 25. It found one for 1 of the 2 that had none.", "In 14 random cases with no spin in the narrower cells, VASP's r²SCAN+rVV10 gave the saddles' heights over their two ends within 0.008 eV of this program's on average (1.0% of their mean size), and 0.04 eV at worst."], "search": "The learned potential PET-MAD relaxed 70 starts, and then 64 changes to the lowest. Some were set aside, as it broke up (7 starts). Another learned potential relaxed the lowest again. DFT relaxed 4 of the proposed structures.", "reaction": "Al(solid) + CH4(g) → AlH(CH3)*", "its_energy_eV": {"covered": {"rev-vdW-DF2": -0.93, "r²SCAN+rVV10": -1.09, "optB88-vdW": -1.05, "RPBE": -0.07, "range": "1.02 eV, 130% of their mean size (0.16 eV without RPBE)", "signs": "agree"}, "clean": {"rev-vdW-DF2": -0.49, "r²SCAN+rVV10": -0.67, "optB88-vdW": -0.54, "RPBE": -0.11}}, "rise_from_the_clean_face_eV": {"rev-vdW-DF2": -0.45, "r²SCAN+rVV10": -0.42, "optB88-vdW": -0.51, "RPBE": 0.04, "range": "0.55 eV, 155% of their mean size (0.09 eV without RPBE)", "signs": "differ, but only by RPBE's"}, "in_rev-vdW-DF2": {"bonded": "Al to 2 Al and 2 Ni; H to 1 Ni; Al to a spectator's O", "bonded_on_the_clean_face": "Al to 2 Al and 2 Ni; H to 1 Ni", "bonds_to_the_slab_Å": {"Al1–Ni(s)": [2.4, 2.48], "Al1–Al(s)": [2.79, 2.93], "H6–Ni(s)": [1.56]}, "own_bonds_Å": {"Al1–C2": 1.97, "C2–H3": 1.1, "C2–H4": 1.1, "C2–H5": 1.1, "Al1–H6": 1.88}, "bader_charge_e": 0.86, "bader_charges_e": {"Al1": 2.06, "C2": -0.69, "H3": -0.02, "H4": -0.01, "H5": -0.01, "H6": -0.47}, "work_function_eV": {"the_layer_alone": 3.18, "with_it": 3.17}, "wavenumbers_cm-1": "71 100 117 166 236 298 387 622 626 643 863 1159 1395 1400 1592 2920 2989 3007", "to_the_nearest_spectators_Å": ["Al1–O(l) 1.89", "H5–H(l) 2.59", "H4–H(l) 2.69"], "structure_Å": "Al1 0.00 0.00 1.63; C2 0.27 -0.73 3.44; H3 0.55 0.07 4.15; H4 -0.64 -1.21 3.82; H5 1.08 -1.48 3.44; H6 1.56 0.99 1.27; Al(s) -1.08 1.82 -0.20; Al(s) 1.38 -1.71 -0.31; Ni(s) -0.95 -0.79 -0.43; Ni(s) 1.36 0.85 -0.27; O(l) -1.03 1.57 1.83; H(l) 1.81 -3.78 4.38; H(l) -2.12 -3.45 3.56"}, "notes": ["Some of the clean face's values are from a cell of another width."], "run_times": ["a search for a fragment's layers with the learned potential PET-MAD (224 atoms): 5,037 s on 16 vCPUs (AMD EPYC).", "anneals by molecular dynamics, and relaxations with a learned potential, and not DFT (168 atoms): 86 s on one shared H100.", "relaxations with a learned potential, and not DFT, 2 runs (168 to 174 atoms): 3 s each on one shared H100.", "rev-vdW-DF2 relaxation of a slab in our DFT code, 8 runs (168 to 174 atoms): 231 to 634 s each on 16 vCPUs (AMD EPYC, Intel Xeon).", "rev-vdW-DF2 single point on a slab in our DFT code, with a search for lower electronic states, 4 runs (168 to 174 atoms): 97 to 1,353 s each on 16 vCPUs (AMD EPYC, Intel Xeon).", "a search for a fragment's poses with the learned potential PET-MAD (118 atoms): 450 s on 16 vCPUs (Intel Xeon).", "a search for a fragment's poses among spectators with the learned potential PET-MAD (174 atoms): 1,590 s on 16 vCPUs (AMD EPYC).", "r²SCAN+rVV10 single point on a slab in our DFT code, with a search for lower electronic states, 2 runs (168 to 174 atoms): 462 to 484 s each on 16 vCPUs (Intel Xeon).", "optB88-vdW single point on a slab in our DFT code, with a search for lower electronic states, 2 runs (168 to 174 atoms): 214 to 328 s each on 16 vCPUs (Intel Xeon).", "RPBE single point on a slab in our DFT code, with a search for lower electronic states, 2 runs (168 to 174 atoms): 62 to 107 s each on 16 vCPUs (AMD EPYC, Intel Xeon).", "rev-vdW-DF2 force constants of an adsorbate by finite differences in our DFT code (174 atoms): 1,457 s on 16 vCPUs (Intel Xeon)."]}